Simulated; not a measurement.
{"formula": "SrAs", "space_group": "Pbca", "property": "band gap", "method": {"name": "HSE06, without phonons or spin–orbit coupling, but for the values that name the coupling", "program": "dft", "known_error": "In our tests on 150 semiconductors to which it gave 1 to 4 eV, HSE06 missed the measured gap by 0.3 eV on average, and was up to about 1 eV too narrow in ionic ones."}, "notes": ["HSE06's band edges were sought on its k-mesh, at points where the ground state's bands lie at or near their edges, and where its own levels pointed to a narrower gap. So a place that symmetry doesn't fix is usually taken from those bands, and is only rough.", "Coordinates of k are in the reciprocal axes of the conventional cell."], "values": {"band_gap_eV": 1.18, "gap_type": "indirect", "valence_top_at": "Γ", "conduction_bottom_at": "near k = (0, 0, 0.42)", "least_direct_gap_eV": 1.26, "least_direct_gap_at": "near k = (0, 0, 0.42)", "band_gap_with_spin_orbit_eV": 1.17}, "structure": {"cell": {"a": 5.923, "b": 8.264, "c": 9.838}, "sites": [["Sr", "8c", 0.1257, 0.1892, 0.1185], ["As", "8c", 0.1295, 0.0263, 0.402]], "relaxed_in": "r²SCAN+rVV10", "starting_structure": "a calculated one from the Alexandria database"}, "ground_state": {"method": "r²SCAN+rVV10", "program": "dft", "energy_above_hull_meV_per_atom": 81, "band_gap_eV": 0.89, "magnetic_order": "none"}, "notes_on_the_results": {"notes": ["At their nearest, the two edges' k-points lie 0.27 Å⁻¹ apart.", "The gap with spin–orbit coupling is HSE06's, less the 0.01 eV that the coupling takes from the gap in r²SCAN on this structure.", "The remaining notes are on the crystal's structure and ground state.", "The crystal lies 81 meV per atom above another structure of this formula, one from the Materials Project in space group P-62m."]}, "run_times": {"this_property": ["HSE06 single point with band energies (16 atoms, 54 k-points, bands at 6 k-points): 48 s on 32 vCPUs (Intel Xeon).", "r²SCAN single point, 2 runs (16 atoms): 12 s (24 k-points) and 20 s (90 k-points) on 4 vCPUs (Intel Xeon).", "r²SCAN single point with band energies (16 atoms, 54 k-points, bands at 73 k-points): 35 s on 16 vCPUs (Intel Xeon).", "r²SCAN single point with band energies, 2 runs (16 atoms, 54 k-points): 21 s (bands at 7 k-points) and 31 s (bands at 14 k-points) on 4 vCPUs (Intel Xeon).", "r²SCAN+SOC single point with band energies (16 atoms, 36 k-points, with a search for the band edges over many further k-points): 37 s on 16 vCPUs (Intel Xeon).", "Together these used 50 vCPU-minutes.", "Of these, the runs added for a study of the band edges with spin–orbit coupling (methods run: r²SCAN, r²SCAN+SOC) used 25 vCPU-minutes.", "A calculation may also rest on runs that weren't added for it."]}}